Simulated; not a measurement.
{"formula": "K2Zn2BiAs", "space_group": "P-6m2", "property": "plasma frequency and Fermi velocity", "method": {"name": "r²SCAN+rVV10", "program": "The DFT code and BoltzTraP2 26.3.1", "known_error": "In our tests on 28 metals, its plasma frequencies missed the measured ones by 13% in the median and were mostly too high, most of all in the magnets Fe and FeSn, at 1.7 and 2.6 times the measured."}, "caution": "Some of these results are doubtful; see the notes after them.", "structure": {"cell": {"a": 4.445, "c": 10.252}, "sites": [["K", "2g", 0, 0, 0.2376], ["Zn", "1c", "1/3", "2/3", 0], ["Zn", "1f", "2/3", "1/3", 0.5], ["Bi", "1d", "1/3", "2/3", 0.5], ["As", "1e", "2/3", "1/3", 0]], "relaxed_in": "r²SCAN+rVV10", "starting_structure": "a calculated one from the Open Quantum Materials Database"}, "values": {"plasma_frequency_eV": null, "rms_fermi_velocity_1e5_m_per_s": null, "resistivity_times_mean_free_path_1e-16_ohm_m2": null}, "ground_state": {"method": "r²SCAN+rVV10", "program": "dft", "energy_above_hull_meV_per_atom": 53, "magnetic_order": "none"}, "notes_on_the_results": {"notes": ["BoltzTraP2 interpolated the bands from 11989 irreducible k-points. The sums over the Fermi surface are at 300 K, without spin–orbit coupling. The plasma frequency is Drude's, unscreened. All electrons are taken to have one mean free path λ, which isn't calculated. Correlations that make electrons heavier are left out. The figures below failed a check, so they are only a guide, and aren't given as values.", "The plasma frequency is 1.07 eV in the ab plane and 0.09 along c, with a root mean square of 0.87. The root-mean-square velocity is 4.24 × 10⁵ m/s. On their own k-mesh, these sums have 0.048 states per eV and atom at the Fermi level.", "The resistivity times λ is 229 × 10⁻¹⁶ Ω m² in the ab plane and 24000 along c, with a harmonic mean of 342. A product of over 999 isn't given as a value, since it is only rough, and the k-mesh's noise can make it far too low.", "These figures aren't settled: between the two densest k-meshes that were used, the lowest, the middle and the highest plasma frequency differ by 0.00, 0.12 and 0.12 eV, and their root mean square by 11%.", "A plasma frequency under 0.2 eV may be mostly the k-mesh's noise.", "The remaining notes are on the crystal's structure and ground state.", "The ground state's bands, in r²SCAN+rVV10, touch or overlap only slightly, and that functional can close a real gap."]}, "run_times": {"this_property": ["r²SCAN+rVV10 single point with band energies, 2 runs (6 atoms, 324 k-points): 19 s (bands at 48 k-points) and 24 s (bands at 108 k-points) on 4 vCPUs (Intel Xeon).", "r²SCAN+rVV10 single point with band energies, 15 runs (6 atoms, 324 k-points): from 8 s (bands at 320 k-points) to 77 s (bands at 2,997 k-points) on 16 vCPUs (Intel Xeon), summing to 8.8 min.", "BoltzTraP2, band interpolation and Boltzmann transport, 5 runs (6 atoms, 4 bands): from 3 s (48 irreducible k-points) to 23 s (1,610 irreducible k-points) on 4 vCPUs (Intel Xeon), summing to 39 s.", "BoltzTraP2, band interpolation and Boltzmann transport, 2 runs (6 atoms, 4 bands): 2.8 min (4,480 irreducible k-points) and 15 min (11,989 irreducible k-points) on 32 vCPUs.", "Together these used 12 vCPU-hours."]}}